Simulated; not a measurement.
{"formula": "K2Mg3Br8", "space_group": "C2/m", "property": "Bader charges", "method": {"name": "r²SCAN+rVV10, with Bader's analysis of the density", "program": "our DFT code", "known_error": "In our tests on over 100 crystals, our DFT code's and VASP's mean charges of an element differed by 0.01 e in the median, and by about 0.3 e at most, in perchlorates, where our DFT code's match a calculation with all the electrons."}, "notes": ["A Bader charge is not an oxidation state: in a salt it's usually smaller, and in an alloy it also counts how the atoms share the space.", "Our own script averages the atoms' charges, and gives any maximum of the density on a bond between two like atoms of a non-metal or metalloid to those atoms.", "The remaining notes are on the crystal's structure and ground state.", "The gap of a halide in r²SCAN+rVV10 is typically 25 to 35% too narrow, by our tests."], "structure": {"cell": {"a": 15.626, "b": 7.876, "c": 6.827, "beta": 107.53}, "sites": [["K", "4i", 0.2606, 0, 0.8329], ["Mg", "2a", 0, 0, 0], ["Mg", "4h", 0, 0.2609, 0.5], ["Br", "4i", 0.0997, 0, 0.3997], ["Br", "4i", 0.392, 0, 0.5548], ["Br", "8j", 0.0978, 0.2363, 0.893]], "relaxed_in": "r²SCAN+rVV10", "starting_structure": "a calculated one from the Alexandria database"}, "values": {"mean_charges_e": {"K": 0.85, "Mg": 1.72, "Br": -0.86}, "mean_basin_volumes_Å3": {"K": 21.6, "Mg": 6.0, "Br": 39.8}}, "ground_state": {"method": "r²SCAN+rVV10", "program": "our DFT code", "energy_above_hull_meV_per_atom": 32, "magnetic_order": "none"}, "notes_on_the_results": {"notes": ["The basins leave out 5% of the cell, where the density is under 0.001 electrons per bohr³."]}, "run_times": {"this_property": ["Our DFT code, r²SCAN+rVV10 single point with Bader charges (13 atoms, 120 k-points): 12 s on 16 vCPUs (Intel Xeon)."]}}